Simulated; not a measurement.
{"formula": "Y2AuZn2", "space_group": "C2/m", "property": "relaxed structure and formation energy", "method": {"name": "r²SCAN", "program": "our DFT code", "known_error": "On alloys and other crystals with few anions or none in our tests, it missed measured formation enthalpies by 0.05 eV per atom and volumes by 1.5% on average. Its competing phases and elements may have used any of our builds. Put on one zero, their energies agreed within 0.13 meV per atom in nine of ten, but about one magnetic run in fifty ended in another state."}, "notes": ["A learned potential took the relaxation's first steps, and DFT finished it. No distortion of lower symmetry was looked for, except any that an order of spins or orbitals brings, so the crystal may be unstable against one.", "The values with spin–orbit coupling rest on a further run, with no atom moved. All the others leave it out. In our tests on six compounds, our DFT code and VASP differed by 0.01 eV per atom on average in the coupling's effect on the formation energy.", "The hull is built from a list of measured and predicted phases of these elements, in the same method. Most of those were relaxed by a learned potential and then loosely by DFT, which in a few left the potential's cell as it was.", "In our tests the cohesive energies of 22 transition metals missed by 0.4 eV per atom on average, and a compound carries its elements' errors in proportion.", "The states at the Fermi level are averaged over about 0.1 eV.", "A label such as Y1 counts that element's sites, in the structure's order.", "The formation energy is relative to hcp Y (ferromagnetic in r²SCAN, unlike the real metal; the moments lower that metal by about 40 meV per Y atom), fcc Au and hcp Zn.", "Our list of phases has no other structure of this formula, so none was compared."], "values": {"formation_energy_eV_per_atom": -0.571, "energy_above_hull_meV_per_atom": 83, "cohesive_energy_eV_per_atom": 3.49, "band_gap_eV": 0.0, "states_at_fermi_level_per_eV_per_atom": 0.79, "unenhanced_sommerfeld_coefficient_mJ_per_K2_per_mol_of_atoms": 1.86, "density_g_per_cm3": 7.7, "volume_Å3_per_atom": 21.8, "magnetic_order": "none", "formation_energy_with_spin_orbit_eV_per_atom": -0.591, "band_gap_with_spin_orbit_eV": 0.0, "states_at_fermi_level_with_spin_orbit_per_eV_per_atom": 0.77, "dimensions_of_bonding": 3, "is_polar": false, "nearest_neighbours_Å": {"Zn–Zn": 2.51, "Au–Zn": 2.6, "Y–Zn": 2.96, "Y–Au": 3.02}, "neighbours": {"Y1": "4 Au (1 at 3.02, 2 at 3.08 and 1 at 3.29 Å), 7 Zn (2 at 3.08, 2 at 3.17 and 3 at 3.20 Å) and 2 Y at 3.53 and 3.64 Å", "Y2": "6 Zn at 2.96 to 3.17 Å, 2 Au at 3.15 Å and 4 Y (1 at 3.53, 1 at 3.67 and 2 at 3.76 Å)", "Au": "4 Zn (2 at 2.60, 1 at 2.63 and 1 at 2.92 Å) and 6 Y at 3.02 to 3.29 Å", "Zn1": "1 Zn at 2.53 Å, 3 Au (2 at 2.60 and 1 at 2.92 Å) and 6 Y (2 at 3.08, 1 at 3.13 and 3 at 3.20 Å)", "Zn2": "1 Zn at 2.51 Å, 1 Au at 2.63 Å (Zn–Zn–Au 111°) and 7 Y (1 at 2.96, 2 at 3.12 and 4 at 3.17 Å)"}, "shortest_distances_of_other_pairs_Å": {"Au–Au": 3.98}, "lowest_mixture_of_other_formulas": [{"formula": "YZn2", "space_group": "Imma", "share_of_atoms": 0.6, "formation_energy_eV_per_atom": -0.453, "structure_is_by_analogy": true}, {"formula": "YAu", "space_group": "Cmcm", "share_of_atoms": 0.4, "formation_energy_eV_per_atom": -0.957, "structure_is_from": "the Materials Project"}], "energy_above_that_mixture_meV_per_atom": 83}, "structure": {"cell": {"a": 10.292, "b": 4.45, "c": 10.539, "beta": 115.43}, "sites": [["Y", "4i", 0.0229, 0, 0.3383], ["Y", "4i", 0.1942, 0, 0.1115], ["Au", "4i", 0.2714, 0, 0.6644], ["Zn", "4i", 0.364, 0, 0.4389], ["Zn", "4i", 0.4816, 0, 0.1104]], "relaxed_in": "r²SCAN", "before_relaxation": {"source": "a calculated one from the Alexandria database", "space_group": "C2/m", "cell": {"a": 10.457, "b": 4.454, "c": 10.55, "beta": 115.16}, "sites": [["Y", "4i", 0.0208, 0, 0.3369], ["Y", "4i", 0.1926, 0, 0.111], ["Au", "4i", 0.2728, 0, 0.6656], ["Zn", "4i", 0.3646, 0, 0.4386], ["Zn", "4i", 0.4774, 0, 0.1106]]}}, "notes_on_the_results": {"notes": ["No lower state came from starting with parallel or opposed spins."]}, "run_times": {"relaxation_and_ground_state": ["The learned potential PET-MAD, first guess at the structure, which DFT may not use (10 atoms): 12 s on 4 vCPUs (Intel Xeon).", "Our DFT code, r²SCAN single point, 3 runs (10 atoms): from 12 s (192 k-points, light settings) to 34 s (48 k-points, spin-polarised) on 4 vCPUs (AMD EPYC), summing to 59 s.", "Our DFT code, r²SCAN single point, 9 runs: from 9 s (10 atoms, 480 k-points) to 43 s (20 atoms, 81 k-points, spin-polarised, light settings) on 16 vCPUs, summing to 3.0 min.", "Our DFT code, r²SCAN relaxation (10 atoms, 200 k-points, 7 steps): 18 s on 16 vCPUs (AMD EPYC).", "Our DFT code, r²SCAN single point with band energies (10 atoms, 240 k-points, bands at 283 k-points): 13 s on 16 vCPUs (AMD EPYC).", "Our DFT code, r²SCAN single point with density of states (10 atoms, 100 k-points, 800-point k-mesh for the density of states): 12 s on 16 vCPUs (AMD EPYC).", "Our DFT code, r²SCAN+SOC single point with density of states (10 atoms, 100 k-points, 800-point k-mesh for the density of states): 33 s on 16 vCPUs (AMD EPYC).", "Together these used 72 vCPU-minutes."]}}